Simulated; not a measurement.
{"formula": "La2O2Se", "space_group": "P6_3/mmc", "property": "band gap under pressure", "method": {"name": "r²SCAN, from cells of slightly less and more volume with the shape and atoms relaxed, at 0 K", "program": "dft", "known_error": "In our tests of r²SCAN on nine mostly stiff crystals without moments, the gap's dE/d ln V was on average 1.0 eV from the measured one and its dE/dP 7 meV per GPa, though a soft crystal's error per GPa can be many times that."}, "notes": ["The remaining notes are on the crystal's structure and ground state.", "The gap in r²SCAN is typically 20 to 30% too narrow, by our tests."], "caution": "Some of these results are doubtful; see the notes after them.", "values": {"gap_slope_with_pressure_meV_per_GPa": null, "gap_slope_with_log_volume_eV": null, "least_direct_gap_slope_with_log_volume_eV": -2.32, "hydrostatic_bulk_modulus_GPa": 97.7}, "structure": {"cell": {"a": 4.08, "c": 14.51}, "sites": [["La", "4f", "1/3", "2/3", 0.1049], ["O", "4f", "1/3", "2/3", 0.5616], ["Se", "2b", 0, 0, 0.25]], "relaxed_in": "r²SCAN", "starting_structure": "a calculated one from the Alexandria database"}, "ground_state": {"method": "r²SCAN", "program": "dft", "energy_above_hull_meV_per_atom": 18, "band_gap_eV": 2.59, "magnetic_order": "none"}, "notes_on_the_results": {"notes": ["With 2% less and more volume (steps of 0.02 in ln V), and the shape and atoms relaxed, the pressure changes by +2.05 and −1.86 GPa, which is a bulk modulus of 97.7 GPa. Each 1% of volume changes a by 0.35% and c by 0.30%.", "The r²SCAN gap changes by +33 meV when squeezed and by −46 meV when stretched. Those make no single slope, as the bottom of the conduction bands moves to another k-point when stretched. The squeezed side alone gives a dE/d ln V of −1.66 eV and the stretched side −2.30, and neither counts as a result.", "The least direct gap changes by +44 meV when squeezed and by −49 meV when stretched, so its dE/d ln V is −2.32 eV and its dE/dP is 23.7 meV per GPa.", "The remaining notes are on the crystal's structure and ground state.", "The crystal lies 18 meV per atom above another structure of this formula, a measured one (COD 2310832) in space group P-3m1."]}, "run_times": {"this_property": ["r²SCAN relaxation in a fixed cell, 5 runs (10 atoms, 243 k-points): from 6 s (1 step) to 12 s (4 steps) on 16 vCPUs, summing to 45 s.", "r²SCAN single point with band energies, 3 runs (10 atoms, 72 k-points, bands at 27 k-points): 10 to 12 s each on 4 vCPUs (AMD EPYC), summing to 34 s.", "Together these used 14 vCPU-minutes."]}}